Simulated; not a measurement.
{"material": "amorphous In₇₃Ga₁₈Zn₉ oxide", "family": "amorphous oxide semiconductors", "design": {"base": "In", "second": "Ga", "second_percent": 18, "third": "Zn", "third_percent": 9, "fourth": null, "fourth_percent": 0}, "nominal_atomic_percent": {"Ga": 7.33, "In": 29.74, "O": 59.27, "Zn": 3.67}, "method": "One cell of this glass, which learned potentials quenched from the melt and DFT then relaxed. One cell's values scatter about the glass's. Springs kept the hot anions from pairing. So fast a quench leaves more disorder than a real glass has, and the composition may really crystallise or unmix. VASP then calculated the cells in r²SCAN+rVV10 at one k-point, without spin. A cell counts as relaxed if no force is over 0.15 eV/Å. A learned potential proposes how the ions follow a strain or a field, and directions in which it slides are pinned. That can leave one cell's modulus a fifth too high. The moduli are Voigt's averages, an upper bound. Neighbours are counted within 1.32 times the cation's usual distance to its three nearest anions, and their means are over the cations. The mean bond length averages each kind of bond's median. The formation energy is from the elements' crystals and molecules, whose runs had their own cutoff and k-meshes, with no correction. The electrons' responses are plain r²SCAN's. The spectrum is of independent electrons on a finer mesh, with the empty bands raised by HSE06's shift. Tauc's line is fitted where α is 30,000 to 200,000 per cm, and no gap is given where it ends well below the cells' lowest transitions. The index is at 633 nm, from ε∞ in a finite field, with that spectrum's dispersion.", "check_against_measurements": {"summary": "Against measurements on dense films and bulk glasses of oxides and oxynitrides, this method's mean error, and its root-mean-square error in a change, were: density 1% low and 5% (45 cases); Young's modulus 18% low and 21% (29 cases); index 1% high and 3% (34 cases); dielectric constant κ 3% low and 37% (76 cases); Tauc gap 13% low and 23% (31 cases, and 1 with no value). Over amorphous materials of all sorts, they were 1% high and 2% for 50 bond lengths, and 1% high and 13% for 53 coordination numbers. No formation energy or thermal conductivity was compared.", "properties": {"density": {"bar": "met", "least_change_taken_as_resolved": "12%"}, "Young's modulus": {"bar": "missed, with an error in a change of 21% (23% among films), against a bar of 11% and 64% for predicting no change", "least_change_taken_as_resolved": "26%"}, "refractive index": {"bar": "missed, with an error in a change of 4.1% among films, against a bar of 3.5% and 19% for predicting no change", "least_change_taken_as_resolved": "7%"}, "dielectric constant κ": {"bar": "missed, with an error in a change of 37% (45% among films), against a bar of 15% and 90% for predicting no change", "least_change_taken_as_resolved": "57%"}, "mean bond length": {"bar": "missed, with an error in a change of 2.7% among films, against a bar of 2% and 22% for predicting no change", "least_change_taken_as_resolved": "4%"}, "mean coordination number": {"bar": "missed, with an error in a change of 13% (15% among films), against a bar of 10% and 69% for predicting no change", "least_change_taken_as_resolved": "17%"}}}, "atoms_in_the_cell": {"Ga": 7, "In": 29, "O": 58, "Zn": 4}, "density_g_per_cm3": 6.47, "youngs_modulus_gpa": 119.781, "mean_coordination": 5.4, "mean_bond_length_angstrom": 2.108, "formation_energy_ev_per_atom": -1.805, "bulk_modulus_gpa": 122.971, "shear_modulus_gpa": 44.773, "failures": [], "structure_from_the_learned_potential": {"cubic_cell_side_angstrom": 10.892, "positions_angstrom": {"Ga": [[2.362, 1.181, 2.26], [2.18, 5.697, 6.718], [6.73, 5.496, 5.538], [5.978, 3.982, 0.601], [8.129, 5.602, 10.284], [3.817, 2.526, 9.447], [8.248, 0.07, 4.018]], "In": [[0.102, 7.066, 0.987], [8.038, 9.319, 0.024], [7.262, 7.974, 7.918], [0.164, 4.746, 9.903], [6.205, 8.134, 3.558], [2.055, 10.771, 7.896], [5.693, 7.002, 0.7], [9.12, 7.679, 4.542], [2.5, 7.286, 9.721], [0.615, 4.157, 3.49], [10.476, 8.196, 7.911], [8.945, 2.706, 5.117], [9.476, 0.557, 8.516], [1.239, 7.264, 4.058], [0.53, 10.646, 5.313], [6.849, 1.385, 10.484], [2.935, 4.388, 1.156], [5.155, 5.267, 8.66], [9.916, 5.347, 6.785], [9.391, 1.993, 1.407], [4.181, 8.192, 6.199], [0.028, 9.985, 2.212], [4.051, 5.476, 4.03], [3.592, 0.229, 4.859], [5.756, 2.553, 3.257], [4.082, 10.13, 10.342], [5.724, 0.337, 7.697], [3.486, 8.857, 2.22], [0.768, 2.715, 7.096]], "O": [[2.369, 3.147, 10.347], [0.37, 7.193, 9.495], [10.24, 2.987, 10.671], [7.241, 7.269, 9.961], [1.725, 10.834, 3.574], [7.702, 6.254, 3.981], [4.791, 4.115, 2.166], [2.165, 5.505, 3.009], [1.673, 5.782, 0.195], [3.973, 8.121, 0.159], [1.839, 1.258, 6.152], [4.902, 1.281, 6.077], [4.397, 3.492, 8.026], [8.733, 9.316, 8.761], [1.022, 4.598, 7.931], [7.723, 9.269, 4.471], [3.419, 6.545, 7.94], [5.556, 4.138, 4.849], [2.724, 9.691, 6.203], [2.473, 9.312, 9.254], [5.488, 6.896, 5.147], [3.928, 1.599, 3.353], [8.097, 4.332, 6.179], [9.623, 5.586, 0.548], [4.485, 9.358, 4.046], [7.265, 1.618, 4.308], [2.827, 4.308, 5.653], [0.017, 10.086, 7.285], [3.854, 0.766, 8.804], [10.789, 3.856, 5.431], [9.633, 0.729, 5.075], [9.063, 0.163, 2.397], [9.559, 2.368, 7.359], [6.483, 6.092, 7.38], [6.682, 8.668, 1.552], [10.754, 8.924, 4.255], [0.566, 6.738, 6.359], [7.167, 2.538, 1.402], [0.719, 1.262, 8.772], [0.669, 0.816, 1.26], [4.623, 5.325, 10.677], [1.474, 8.282, 2.135], [8.779, 0.528, 10.595], [6.952, 4.202, 9.686], [7.295, 1.501, 8.377], [10.405, 6.295, 3.247], [5.07, 2.43, 10.775], [2.862, 6.909, 5.232], [9.794, 8.714, 0.996], [5.685, 9.184, 7.292], [4.607, 7.024, 2.563], [9.249, 5.127, 8.761], [9.504, 3.471, 3.012], [3.353, 10.742, 1.276], [7.115, 5.427, 1.133], [8.916, 7.36, 6.649], [6.134, 10.344, 10.002], [1.769, 2.968, 2.233]], "Zn": [[4.259, 3.097, 6.123], [8.035, 3.432, 8.158], [0.93, 1.846, 10.581], [8.648, 5.241, 2.437]]}}, "structure_relaxed_by_dft": {"cubic_cell_side_angstrom": 10.872, "positions_angstrom": {"Ga": [[2.36, 1.183, 2.252], [2.18, 5.689, 6.704], [6.717, 5.486, 5.532], [5.965, 3.971, 0.601], [8.117, 5.59, 10.267], [3.799, 2.521, 9.425], [8.229, 0.066, 4.011]], "In": [[0.1, 7.03, 1.029], [8.032, 9.309, 0.024], [7.25, 7.962, 7.906], [0.168, 4.738, 9.881], [6.192, 8.123, 3.554], [2.045, 10.742, 7.887], [5.687, 6.992, 0.703], [9.098, 7.661, 4.537], [2.488, 7.276, 9.714], [0.616, 4.159, 3.488], [10.454, 8.186, 7.905], [8.932, 2.707, 5.106], [9.467, 0.562, 8.496], [1.231, 7.262, 4.07], [0.53, 10.624, 5.302], [6.847, 1.388, 10.462], [2.93, 4.391, 1.155], [5.144, 5.262, 8.647], [9.896, 5.341, 6.774], [9.378, 1.988, 1.401], [4.175, 8.174, 6.192], [0.029, 9.964, 2.2], [4.043, 5.463, 4.012], [3.576, 0.23, 4.856], [5.746, 2.549, 3.252], [4.08, 10.115, 10.32], [5.719, 0.338, 7.682], [3.477, 8.84, 2.217], [0.787, 2.719, 7.076]], "O": [[2.35, 3.166, 10.324], [0.365, 7.153, 9.464], [10.213, 2.979, 10.638], [7.222, 7.256, 9.942], [1.726, 10.801, 3.564], [7.691, 6.232, 3.974], [4.776, 4.111, 2.171], [2.154, 5.507, 2.995], [1.67, 5.784, 0.206], [3.979, 8.111, 0.152], [1.849, 1.259, 6.124], [4.903, 1.268, 6.059], [4.373, 3.497, 8.003], [8.716, 9.307, 8.742], [1.028, 4.6, 7.914], [7.7, 9.249, 4.49], [3.42, 6.547, 7.927], [5.548, 4.125, 4.839], [2.708, 9.658, 6.198], [2.431, 9.301, 9.27], [5.485, 6.894, 5.141], [3.931, 1.586, 3.338], [8.082, 4.318, 6.176], [9.609, 5.56, 0.555], [4.473, 9.346, 4.041], [7.255, 1.624, 4.301], [2.813, 4.29, 5.63], [0.003, 10.075, 7.272], [3.847, 0.758, 8.777], [10.773, 3.858, 5.42], [9.621, 0.731, 5.06], [9.036, 0.145, 2.379], [9.558, 2.362, 7.336], [6.473, 6.083, 7.373], [6.694, 8.651, 1.559], [10.72, 8.915, 4.244], [0.564, 6.736, 6.325], [7.153, 2.533, 1.409], [0.734, 1.269, 8.745], [0.656, 0.82, 1.259], [4.605, 5.315, 10.661], [1.472, 8.269, 2.14], [8.778, 0.528, 10.57], [6.931, 4.183, 9.67], [7.288, 1.503, 8.355], [10.385, 6.285, 3.236], [5.051, 2.41, 10.758], [2.867, 6.894, 5.216], [9.793, 8.692, 0.967], [5.664, 9.166, 7.298], [4.598, 7.008, 2.555], [9.229, 5.119, 8.741], [9.492, 3.457, 3.008], [3.343, 10.722, 1.266], [7.098, 5.421, 1.136], [8.897, 7.344, 6.638], [6.131, 10.327, 9.988], [1.767, 2.968, 2.237]], "Zn": [[4.257, 3.084, 6.104], [8.027, 3.422, 8.142], [0.932, 1.834, 10.556], [8.626, 5.215, 2.431]]}}, "run_times": ["melt and quench on the learned potential PET-MAD-S 1.6 (with VASP's single points, to correct its pressure), 6 runs (96 to 101 atoms): 2,880 to 5,207 s each on 16 vCPUs (AMD EPYC, Intel Xeon).", "r²SCAN+rVV10 relaxation in VASP, 6 runs (96 to 101 atoms): 2,293 to 8,242 s each on 16 vCPUs (AMD EPYC, Intel Xeon).", "r²SCAN response to a field in VASP, 4 runs (98 to 101 atoms): 3,063 to 4,003 s each on 16 vCPUs (AMD EPYC).", "r²SCAN+rVV10 force constants in VASP, 4 runs (98 to 101 atoms): 1,440 to 2,113 s each on 16 vCPUs (AMD EPYC, Intel Xeon).", "r²SCAN+rVV10 elastic constants in VASP, 6 runs (96 to 101 atoms): 2,710 to 4,889 s each on 16 vCPUs (AMD EPYC, Intel Xeon).", "HSE06 levels in VASP, 4 runs (98 to 101 atoms): 279 to 460 s each on 16 vCPUs (AMD EPYC, Intel Xeon).", "r²SCAN optical spectrum in VASP, 4 runs (98 to 101 atoms): 1,378 to 2,549 s each on 16 vCPUs (AMD EPYC, Intel Xeon)."]}